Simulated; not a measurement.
{"formula": "CsGeCl3", "space_group": "R3m", "property": "dielectric response", "method": {"name": "r²SCAN perturbation theory for the field, and r²SCAN+rVV10 finite displacements for the vibrations, at 0 K", "program": "dft", "known_error": "In our tests against measurements, in r²SCAN, electronic permittivities of main-group and closed-shell compounds were typically 4% too high (65 crystals), and static ones under 20 were 4% off (85, mostly measured at room temperature)."}, "notes": ["The indices and the reflectance, at normal incidence, hold well below the gap and above the vibrations, and the polarisability is by Clausius and Mossotti's relation. A single permittivity is a mean over directions, and the single index and the reflectance follow from the mean electronic permittivity. The principal indices are listed lowest first, and the birefringence is their spread.", "Tensors have x along a and y in the plane of a and b, and a Born tensor is that of the atom at its site's listed position, with a row for each direction of the field.", "The listed frequencies are harmonic, at Γ and transverse, with each degenerate set given once. Stability away from Γ wasn't calculated.", "The static permittivity is for a cell that keeps its shape, so it leaves out any part from a piezoelectric strain.", "The remaining notes are on the crystal's structure and ground state.", "The gap of a halide in r²SCAN+rVV10 is typically 25 to 35% too narrow, by our tests."], "structure": {"cell": {"a": 7.573, "c": 9.294}, "sites": [["Cs", "3a", 0, 0, 0], ["Ge", "3a", 0, 0, 0.4859], ["Cl", "9b", 0.1534, 0.8466, 0.3485]], "relaxed_in": "r²SCAN+rVV10", "starting_structure": "a calculated one from the Materials Project"}, "values": {"static_permittivity": 11.0, "electronic_permittivity": 3.91, "ionic_permittivity": 7.1, "refractive_index": 1.98, "principal_refractive_indices": [1.946, 1.995, 1.995], "birefringence": 0.049, "reflectance_below_the_gap": 0.108, "electronic_polarisability_Å3_per_formula_unit": 18.1, "static_permittivity_tensor": [[11.8, 0, 0], [0, 11.8, 0], [0, 0, 9.52]], "electronic_permittivity_tensor": [[3.98, 0, 0], [0, 3.98, 0], [0, 0, 3.79]], "born_charges_e": [{"site": "Cs", "mean": 1.33}, {"site": "Ge", "mean": 3.26, "tensor": [[3.4, 0, 0], [0, 3.4, 0], [0, 0, 3.0]]}, {"site": "Cl", "mean": -1.53, "tensor": [[-2.04, 0.8, 1.13], [0.8, -1.11, -0.65], [0.96, -0.56, -1.44]]}], "infrared_active_frequencies_cm-1": [48, 49, 82, 115, 138, 187, 228], "permittivity_that_each_adds": [1.06, 1.97, 0.11, 0.1, 0.07, 3.01, 0.78], "other_optical_frequencies_cm-1": [72], "highest_polar_longitudinal_frequency_cm-1": 293}, "measured": ["The measured highest Raman-active phonon that isn't an LO mode is 237 cm⁻¹, by Raman scattering, on a polycrystalline film (quoted by Huang and Lambrecht, Physical Review B, 2016).", "A measured frequency includes anharmonicity, which a harmonic one leaves out, and a mode that the measurement doesn't see can lie higher.", "Measured: highest zone-centre phonon 237 cm⁻¹ (powder, unpolarised Raman)."], "ground_state": {"method": "r²SCAN+rVV10", "program": "dft", "energy_above_hull_meV_per_atom": 0, "magnetic_order": "none"}, "notes_on_the_results": {"notes": ["Of the 7.10 that the ions add to the mean permittivity, 3.01 comes from the vibration at 187 cm⁻¹ (kinetic energy 64% Cl and 36% Ge), 1.97 from that at 49 cm⁻¹ (57% Cs, 22% Cl and 21% Ge) and 1.06 from that at 48 cm⁻¹ (57% Cs, 24% Cl and 19% Ge). The polar vibrations' mean frequency, weighted by what each adds and taken over inverse squares, is 71 cm⁻¹.", "The lowest optical vibration's kinetic energy is 57% Cs, 24% Cl and 19% Ge, and the highest one's 65% Cl and 35% Ge."]}, "run_times": {"this_property": ["r²SCAN+rVV10 finite-difference Γ-point phonons with their ground state (5 atoms, 108 k-points): 19 s on 16 vCPUs (AMD EPYC).", "r²SCAN DFPT permittivity and Born charges with their ground state (5 atoms, 108 k-points, 500-point k-mesh for the density and further k-points of its own for the field's response): 58 s on 4 vCPUs (AMD EPYC).", "Together these used 8.9 vCPU-minutes."]}}